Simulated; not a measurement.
{"conductor": "CoSi2 (fluorite)", "boundary": "Σ3 (112)[1-10] symmetric tilt boundary", "disorientation_deg": 60.0, "guest": "Cl in place of Co", "series": ["The resistance that guests add to the Σ3 (112)[1-10] symmetric tilt boundary of CoSi2 (fluorite)", "The resistance that Cl adds to conductors' grain boundaries"], "method": "Landauer transmission at zero bias between two semi-infinite perfect crystals, from plane-wave PAW DFT in our DFT code, in r²SCAN, PBEsol and LAK (the meta-GGA of Lebeda, Aschebrock and Kümmel), all on one structure. The junction's potential comes from a slab of 135 atoms, with about 15 Å or more of each crystal, k-points that span 38 Å or more, a Gaussian smearing of 0.1 eV and no search for lower electronic states. Each crystal's potential comes from a bulk run of its own. The plane waves fade out smoothly around 510 eV in r²SCAN, 390 eV in PBEsol and 570 eV in LAK. The conductance per area, G, is averaged over the electrons' energies at 300 K, with the atoms at rest, and is summed over 579 inequivalent k-points in r²SCAN, which the program refined. With G₁ and G₂ the perfect crystals' ballistic conductances, the specific resistance is 1/G − (1/G₁ + 1/G₂)/2, a formula that takes the arriving electrons' directions to be randomised. 1 fΩ m² is 10⁻¹⁵ Ω m². Those sizes and methods are of the cell with 2.89 guests per nm². The clean boundary has the same cutoffs, in its own repeat.", "structure_found_by": "The clean boundary is flat, ordered and at 0 K. 869 trials on interatomic potentials, ranked by the learned potential PET-MAD, proposed its forms, at the crystal's own composition. r²SCAN relaxed the best in a periodic bicrystal, whose boundaries are about 12 Å apart, and this is the lowest that ended soundly, or the simplest that ties with it. It was then set between two perfect crystals at r²SCAN's lattice, which were held at the offset of that bicrystal's grains, and r²SCAN relaxed the 19 Å between them again, in a slab with about 7 Å or more of each. At 0.96 guests per nm², a learned potential proposed the guest's sites, r²SCAN relaxed 6 of them, and the lowest sound one was taken. Each denser cell starts from that site in a smaller repeat, with no new search, so it needn't be the lowest form at its coverage, and whether it would form wasn't calculated. Every cell was relaxed as a bicrystal with guests at one of its two boundaries, whose grains could part and slide, and then between perfect crystals as the clean one was. The guests are an ordered array, and not a random one. The dilute guest had no moment over 0.1 μB, so no cell has spin.", "tests": "On 15 ordered grain boundaries in 11 conductors, 25 Å of each crystal in the slab changed the resistance by at most 0.5%. Relaxing a region about 10 Å thicker around each of those boundaries changed its resistance by at most 2%. As a second code, SIESTA with TBtrans repeated 200 of our smaller ordered boundaries in PBEsol, on the same structures and by the same formula. Of those, 95 had a guest, and 183 were drawn at random. It gave no result on 2 more. Our DFT code's whole resistance differed from SIESTA's by a median 1.3%, and by at most 20%. In seven null tests, in which the guest was the host's own atom in a shaken supercell, the resistance came within 1.5% of the clean boundary's, and our margin for a real change is twice that. Without the refined run, what the guests add in the main method moved by a median 0.2% of the clean boundary's resistance, and by at most 3%, in 51 cells of 19 cases. A null test at copper's coherent twin was then 3.6% off, so without that run the margin is 7% at a boundary that reflects under a tenth.", "lab_check": "We found no usable measurement of what a known amount of an impurity adds to a boundary's resistance. On elemental metals' clean boundaries this method missed its lab check, as in earlier studies, since real polycrystals resisted up to several times as much.", "the_dilute_site": {"about": "In r²SCAN, PBEsol and RPBE, on r²SCAN's structures, scaled to each method's lattice, at a fixed length and at 0 K. A negative energy favours the boundary over the guest's lowest such site in the bulk. That form was also relaxed in a larger cell, of 324 sites, and these energies count from there. In 20 tests, twice the area moved such an energy by about 0.04 eV on average (3 to 6% of the mean size), and by 0.2 eV at most. The lab check above isn't of these energies.", "sort": "in place of Co", "distance_from_the_boundary's_plane_A": 1.64}, "by_coverage": [{"guests_per_nm2": 0.96, "guests'_spacing_along_their_rows_and_between_those_A": [9.2, 11.3], "doubts": ["Some of these results are doubtful; see the notes after them."], "results": {"r²SCAN": {"specific_resistance_fOhm_m2": 2.04, "conductance_per_fOhm_m2": 0.3052, "perfect_crystal's_ballistic_conductance_per_fOhm_m2": 0.811, "percent_of_channels_reflected": 62.4, "program's_estimate_of_the_k_sum's_error_in_the_conductance_percent": 0.6}, "PBEsol": {"specific_resistance_fOhm_m2": 1.94, "conductance_per_fOhm_m2": 0.3157, "perfect_crystal's_ballistic_conductance_per_fOhm_m2": 0.817, "percent_of_channels_reflected": 61.4, "program's_estimate_of_the_k_sum's_error_in_the_conductance_percent": 0.7}, "LAK": {"specific_resistance_fOhm_m2": 2.13, "conductance_per_fOhm_m2": 0.2965, "perfect_crystal's_ballistic_conductance_per_fOhm_m2": 0.806, "percent_of_channels_reflected": 63.2, "program's_estimate_of_the_k_sum's_error_in_the_conductance_percent": 0.5}}, "clean_boundary's_specific_resistance_fOhm_m2": {"r²SCAN": 1.71, "PBEsol": 1.6, "LAK": 1.8}, "added_resistance_fOhm_m2": {"r²SCAN": 0.34, "PBEsol": 0.34, "LAK": 0.33}, "added_as_percent_of_the_clean": {"r²SCAN": 20, "PBEsol": 21, "LAK": 18}, "agreement": "All 3 methods with a value have it raise the resistance, by 18% to 21%.", "in_r²SCAN": {"guest's_neighbours_within_1.25_times_its_shortest_bonds_A": {"Si": [2.18, 2.43, 2.43, 2.76, 2.78, 2.81, 2.81]}, "widening_over_the_clean_boundary_A": 0.08, "grains'_slide_from_the_start_A": 0.03, "largest_change_in_a_distance_under_3.5_A_from_the_start_A": 0.06, "guest's_Bader_charge_e": -0.96}, "notes_on_the_results": {"doubts": ["In r²SCAN and PBEsol and LAK this cell or the clean one lacks the second, refined self-consistent run, so their difference is less sure."]}}, {"guests_per_nm2": 2.89, "guests'_spacing_along_their_rows_and_between_those_A": [3.8, 9.2], "doubts": ["Some of these results are doubtful; see the notes after them."], "results": {"r²SCAN": {"specific_resistance_fOhm_m2": 2.39, "conductance_per_fOhm_m2": 0.2762, "perfect_crystal's_ballistic_conductance_per_fOhm_m2": 0.812, "percent_of_channels_reflected": 66.0, "program's_estimate_of_the_k_sum's_error_in_the_conductance_percent": 0.6}, "PBEsol": {"specific_resistance_fOhm_m2": 2.2, "conductance_per_fOhm_m2": 0.2925, "perfect_crystal's_ballistic_conductance_per_fOhm_m2": 0.817, "percent_of_channels_reflected": 64.2, "program's_estimate_of_the_k_sum's_error_in_the_conductance_percent": 0.6}, "LAK": {"specific_resistance_fOhm_m2": 2.53, "conductance_per_fOhm_m2": 0.265, "perfect_crystal's_ballistic_conductance_per_fOhm_m2": 0.807, "percent_of_channels_reflected": 67.1, "program's_estimate_of_the_k_sum's_error_in_the_conductance_percent": 0.6}}, "clean_boundary's_specific_resistance_fOhm_m2": {"r²SCAN": 1.71, "PBEsol": 1.6, "LAK": 1.8}, "added_resistance_fOhm_m2": {"r²SCAN": 0.68, "PBEsol": 0.59, "LAK": 0.73}, "added_as_percent_of_the_clean": {"r²SCAN": 40, "PBEsol": 37, "LAK": 40}, "agreement": "All 3 methods with a value have it raise the resistance, by 37% to 40%.", "in_r²SCAN": {"guest's_neighbours_within_1.25_times_its_shortest_bonds_A": {"Si": [2.43, 2.44, 2.44, 2.69, 2.87, 2.88, 2.88], "Co": [2.92]}, "widening_over_the_clean_boundary_A": 0.33, "grains'_slide_from_the_start_A": 0.55, "largest_change_in_a_distance_under_3.5_A_from_the_start_A": 0.86, "guest's_Bader_charge_e": -0.84}, "notes_on_the_results": {"doubts": ["From its start at the searched site the grains slid by 0.6 Å, and neighbours' distances changed by up to 0.9 Å. So the boundary has changed its form, and the added resistance includes that.", "In r²SCAN and PBEsol and LAK this cell or the clean one lacks the second, refined self-consistent run, so their difference is less sure."]}}], "the_boundary": {"about": "In r²SCAN, for the clean boundary in the periodic bicrystal. A bond joins unlike atoms within 2.88 Å. An atom is disturbed if its neighbours lie, as a root mean square, over a tenth of the shortest bond from their places in either grain.", "lattice_constants_A": [5.316, 5.316, 5.316], "energy_J_m2": 0.712, "excess_volume_A3_per_A2": 0.14, "repeat's_area_A2": 34.6, "the_boundary's_plane_is": "no mirror or glide plane", "disturbed_atoms_per_nm2": 43.3, "net_bonds_missing_per_nm2": 2.9, "shortest_distances_A": {"bicrystal": {"Co–Co": 2.41, "Co–Si": 2.22, "Si–Si": 2.42}, "bulk": {"Co–Co": 3.76, "Co–Si": 2.3, "Si–Si": 2.66}}}, "structure_at_2.89_guests_per_nm2": {"guest's_place_among_the_atoms_between_counted_from_0": 29, "repeat_in_the_plane_A": [[3.7587, 0.0, 0.0], [0.0, 9.2068, 0.0]], "lower_crystal": {"fills_the_heights_below_A": 2.714, "vectors_A": [[-3.7587, 0.0, 0.0], [0.0, -9.2068, 0.0], [1.8793, -3.0689, 1.085]], "atoms_A": [["Co", 2.819, -1.168, 0.001], ["Si", 2.819, -0.401, 2.171], ["Si", 2.819, 1.134, 6.511]]}, "atoms_between_A": [["Si", 0.939, 1.132, 3.254], ["Si", 0.939, 5.736, 3.259], ["Co", 0.939, 8.037, 3.266], ["Si", 2.818, 7.271, 4.354], ["Si", 2.818, 2.655, 4.346], ["Co", 2.818, 4.961, 4.329], ["Si", 0.939, 4.183, 5.395], ["Si", 0.939, 8.787, 5.448], ["Co", 0.939, 1.88, 5.438], ["Si", 2.818, 1.12, 6.529], ["Si", 2.818, 5.732, 6.486], ["Co", 2.818, 8.028, 6.55], ["Co", 0.938, 4.954, 7.552], ["Si", 0.939, 2.63, 7.608], ["Si", 0.939, 7.277, 7.632], ["Si", 2.818, 4.162, 8.587], ["Co", 2.818, 1.855, 8.722], ["Si", 2.818, 8.767, 8.725], ["Si", 0.939, 5.739, 9.685], ["Si", 0.939, 1.109, 9.837], ["Co", 0.939, 8.034, 9.897], ["Co", 2.818, 4.882, 10.708], ["Si", 2.818, 7.158, 10.817], ["Si", 2.818, 2.555, 10.852], ["Si", 0.939, 4.03, 11.54], ["Si", 0.938, 8.802, 12.071], ["Co", 0.939, 1.86, 12.158], ["Si", 2.818, 7.523, 13.163], ["Si", 2.818, 2.02, 13.335], ["Cl", 2.819, 4.691, 13.617], ["Co", 0.939, 7.826, 14.332], ["Si", 0.939, 0.928, 14.493], ["Si", 0.938, 5.728, 14.766], ["Co", 2.819, 1.679, 15.553], ["Si", 2.818, 8.576, 15.597], ["Si", 2.818, 3.883, 15.916], ["Co", 0.939, 4.787, 16.7], ["Si", 0.939, 7.158, 16.757], ["Si", 0.939, 2.402, 16.726], ["Co", 2.819, 7.872, 17.78], ["Si", 2.819, 0.95, 17.806], ["Si", 2.819, 5.581, 17.865], ["Si", 0.939, 8.641, 18.911], ["Si", 0.939, 4.035, 18.923], ["Co", 0.939, 1.727, 18.887], ["Si", 2.819, 2.505, 19.983], ["Si", 2.818, 7.123, 19.99], ["Co", 2.819, 4.81, 19.993], ["Si", 0.939, 5.588, 21.073], ["Si", 0.939, 0.985, 21.084], ["Co", 0.939, 7.889, 21.073]], "upper_crystal": {"fills_the_heights_above_A": 21.618, "vectors_A": [[3.7587, 0.0, 0.0], [0.0, 9.2068, 0.0], [-1.8793, 3.0689, 1.085]], "atoms_A": [["Co", 0.939, 10.963, 12.396], ["Si", 0.939, 10.196, 14.566], ["Si", 0.939, 8.661, 18.906]]}}, "run_times": ["r²SCAN relaxation between two leads, in our DFT code (87 atoms): 24 s on one H200.", "r²SCAN relaxation of a bicrystal and its third vector, in our DFT code (198 atoms): 419 s on 32 vCPUs (Intel Xeon).", "r²SCAN relaxation of a bicrystal and its third vector, in our DFT code (198 atoms): 11 s on one H100.", "r²SCAN relaxation between two leads, in our DFT code, 2 runs (87 to 261 atoms): 102 to 794 s each on 32 vCPUs (AMD EPYC, Intel Xeon).", "r²SCAN transmission in our DFT code, 3 runs (135 to 405 atoms): 70 to 374 s each on one H100.", "PBEsol transmission in our DFT code, 2 runs (135 to 405 atoms): 88 to 294 s each on one H100.", "LAK transmission in our DFT code, 3 runs (135 to 405 atoms): 63 to 425 s each on one H100.", "PBEsol transmission in our DFT code (135 atoms): 467 s on 32 vCPUs (AMD EPYC).", "r²SCAN relaxation of a bicrystal and its third vector, in our DFT code, 2 runs (66 atoms): 37 to 134 s each on 16 vCPUs (AMD EPYC)."]}